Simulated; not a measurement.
{"film": "amorphous Hf₂Si₂O₅N₂", "guest": "Fe", "method": "Plane-wave PAW DFT in our DFT code, at Γ, in fixed periodic cells with one added atom of the guest. Many starts were proposed by a learned potential, and r²SCAN found every structure here, with a cutoff of 330 eV, coarse grids and a held total spin. Energies are single points at those structures, with a free spin and the program's search for lower electronic states, in r²SCAN, r²SCAN+rVV10 and PBEsol at 570 eV, and in HSE06 and DD-PBE0 at 510 eV. (The cutoffs are smooth, and the program's warnings quote their upper ends, 10% higher.) Another method may prefer another site, spin or path than r²SCAN's. DD-PBE0 is PBE0 with 1/ε∞ of exact exchange, here 0.27. A full shell with a wide gap was tested for a magnetic state only in r²SCAN. There is no spin–orbit coupling, and no thermal or zero-point term. A cell's highest filled and lowest empty Kohn–Sham levels are given where they lie at the guest, shifted for its images, which can put them outside the gap.", "cells": "The film is modelled by 6 periodic cells, with no surface, which were chosen from 12 for a low energy, a wide gap and few dangling bonds. First the learned potential PET-MAD-S 1.6 quenched them from the melt at a median rate of about 70 K/ps, with springs to keep hot anions from pairing. r²SCAN, in an earlier build of our DFT code, then aged each by keeping whichever of over 100 local disturbances lowered it, and r²SCAN+rVV10 relaxed it to zero stress. This record uses 2 of them.", "check_against_measurements": "We found no measured energy of solution or charge level to check these against. Ten ions' bonds in silica, two silicate glasses and As₂Se₃ were a mean of 3.7% from those in X-ray absorption, and mostly too long, which missed our mark of 3%. The measured ions have compensating charges nearby, which these lack, and six are in a glass of another composition.", "known_errors": "Cells scatter by a median 0.14 eV, and in 10 trials another seed's first search moved the stablest energy by a mean of 0.15 eV (each about 6% of a typical one), and at worst by 0.65 eV. In cells four times as large, 9 energies at charge +1 moved by a mean of 0.02 eV (about 1%), 16 at +2 by 0.10 eV (2%), and 10 at higher charges by 0.25 eV (5%), and at worst by 0.53 eV. About a tenth of charged sites have a potential that is centred away from the guest, and can be further off. VASP's r²SCAN, at the same structures, differed from 21 energies of solution by a mean of 0.04 eV (1.5%). A search twice as hard found a site over 0.1 eV lower for 16 of 81 charges, and ended that much higher for 3. Real films have rarer and deeper sites, and other defects, than a few small cells do, and their density may differ.", "film_alone": {"atoms_in_a_cell": {"Hf": 20, "N": 20, "O": 50, "Si": 20}, "density_g_per_cm3": 6.31, "r²SCAN_permittivity_at_Γ_as_a_median_of_three_cells": {"static": 11.9, "optical": 3.76}, "gap_at_Γ_eV": {"r²SCAN": 3.48, "r²SCAN+rVV10": 3.44, "PBEsol": 3.03, "HSE06": 4.38, "DD-PBE0": 5.3}}, "definitions": "An energy of solution is that of moving one atom from its own crystal (ferromagnetic bcc Fe, relaxed in each semilocal method on a dense mesh), or from the vacuum, to the lowest site found in a cell. Any electrons go to or from the middle of that method's gap. A real contact sets another Fermi level, and each eV higher adds the charge × 1 eV, so a negative energy needn't mean that the metal dissolves. A charge is the whole cell's, and needn't be the guest's oxidation state. Its images are corrected by Kumagai and Oba's scheme. Charges from −1 to +3 were tried. A learned potential relaxed over 100 starts in a cell, in its voids and its bonds, and at each charge r²SCAN relaxed the lowest few and some others. The guest replaces no atom, so a slow reaction with the film could end lower. A charge has values only if r²SCAN leaves no loose electron, hole or spin in the film in at least half of the cells, though the film's own bonds may take up or give a pair of electrons. A level under 0 or over the gap lies in a band. Two of the film's atoms count as bonded up to 0.33 Å over their covalent radii's sum, unless both are Si, Ge, B or P and they share two or more N, O or C neighbours. A bond is listed as broken or made only if their distance also changes by over 0.5 Å, and a metal's contacts with metals, Si or Ge aren't listed.", "stablest_charge_at_mid-gap": {"r²SCAN": "+2", "r²SCAN+rVV10": "+2", "PBEsol": "+2", "HSE06": "+2", "DD-PBE0": "+2"}, "its_mean_energy_of_solution_eV": {"from_its_crystal": {"r²SCAN": 0.95, "r²SCAN+rVV10": 0.79, "PBEsol": 1.64}, "from_the_free_atom": {"r²SCAN": -3.68, "r²SCAN+rVV10": -4.09, "PBEsol": -4.01, "HSE06": -3.45, "DD-PBE0": -3.52}}, "references'_moments_μB": {"the_free_atom": 4.0, "an_atom_of_its_crystal": {"r²SCAN": 2.6, "r²SCAN+rVV10": 2.6, "PBEsol": 2.1}}, "mean_charge_levels_over_the_valence_edge_eV": {"r²SCAN": {"+3/+2": 0.64, "+2/+1": 2.27, "+1/0": 2.39, "0/−1": 2.39}, "r²SCAN+rVV10": {"+3/+2": 0.65, "+2/+1": 2.25, "+1/−1": 2.38}, "PBEsol": {"+3/+2": 0.59, "+2/+1": 1.88, "+1/0": 2.01, "0/−1": 2.08}, "HSE06": {"+3/+2": 0.89, "+2/−1": 3.11}, "DD-PBE0": {"+3/+2": 1.34, "+2/−1": 3.61}}, "methods_agree_on": {"the_stablest_charge": true, "the_sign_from_its_crystal": true, "the_sign_from_the_free_atom": true}, "by_charge": {"−1": {"mean_from_its_crystal_eV": {"r²SCAN": 2.78, "r²SCAN+rVV10": 2.65, "PBEsol": 3.07}, "mean_from_the_free_atom_eV": {"r²SCAN": -1.84, "r²SCAN+rVV10": -2.23, "PBEsol": -2.59, "HSE06": -0.69, "DD-PBE0": -0.62}, "r²SCAN_lowest_sites": {"cell 1": {"from_its_crystal_eV": 2.74, "charge_correction_in_that_eV": 0.11, "film's_bonds_changed": {"broken": {"Hf–O": 3, "Hf–N": 2, "Si–O": 1}, "made": {"Hf–N": 2, "Hf–O": 6}}, "neighbours_Å": "O 1.89, O 1.93, N 2.04", "guest's_Bader_charge_e": 0.89, "cell's_moment_μB": 3.0, "guest's_Hirshfeld_moment_μB": 3.01, "highest_filled_level": {"over_the_film's_valence_edge_eV": 2.26, "share_on_the_guest": 0.76}, "atoms_within_3.6_Å_of_the_guest_xyz": "O 1.82 -0.18 0.50; O -1.21 1.28 0.79; N -1.59 -0.46 -1.18; Si -0.78 -0.08 -2.67; Hf 2.17 1.79 -0.29; O 1.28 -2.16 -1.62; O 0.78 -2.69 1.33; Si -2.20 -2.04 -0.85; Hf 2.30 -2.13 0.02; Hf -2.68 1.57 -0.89; O 1.82 2.26 1.74; N -1.10 1.67 -2.74; N -2.54 -2.17 0.82; Si -1.73 2.49 1.70; O -1.03 -3.28 -0.83"}, "cell 2": {"from_its_crystal_eV": 2.82, "charge_correction_in_that_eV": 0.15, "film's_bonds_changed": "none", "neighbours_Å": "N 2.09, O 2.17, N 2.19, Hf 2.50, Hf 2.70", "guest's_Bader_charge_e": 0.04, "cell's_moment_μB": 3.0, "guest's_Hirshfeld_moment_μB": 2.72, "highest_filled_level": {"over_the_film's_valence_edge_eV": 1.85, "share_on_the_guest": 0.59}, "lowest_empty_level": {"over_the_film's_valence_edge_eV": 3.04, "share_on_the_guest": 0.38}, "atoms_within_3.6_Å_of_the_guest_xyz": "N 1.55 -1.15 -0.81; O -1.61 -1.22 0.79; N -1.17 0.58 -1.76; Hf 0.24 2.19 -1.19; Hf 2.60 0.56 0.45; Hf 0.14 -0.84 -2.67; Si 1.82 -2.21 0.55; O 0.31 -2.96 0.80; O -1.09 -2.22 -1.86; Hf -2.69 -1.03 -1.18; N 2.38 -1.14 1.72; Hf -1.97 0.23 2.47; Si -1.07 -2.55 1.61; O 1.95 2.56 0.16; N -0.85 3.28 0.21; O -3.24 0.85 0.95; O 0.48 2.38 2.61"}}}, "0": {"mean_from_its_crystal_eV": {"r²SCAN": 2.13, "r²SCAN+rVV10": 2.01, "PBEsol": 2.51}, "mean_from_the_free_atom_eV": {"r²SCAN": -2.5, "r²SCAN+rVV10": -2.88, "PBEsol": -3.15, "HSE06": -1.58, "DD-PBE0": -1.54}, "r²SCAN_lowest_sites": {"cell 1": {"from_its_crystal_eV": 2.32, "film's_bonds_changed": {"broken": {"Si–N": 1}}, "neighbours_Å": "N 1.96, N 1.96, O 2.06, Si 2.18, O 2.54", "guest's_Bader_charge_e": 0.54, "cell's_moment_μB": 2.0, "guest's_Hirshfeld_moment_μB": 2.02, "highest_filled_level": {"over_the_film's_valence_edge_eV": 2.2, "share_on_the_guest": 0.71}, "atoms_within_3.6_Å_of_the_guest_xyz": "N 1.44 1.10 0.74; N -1.15 -1.16 -1.09; O -1.84 0.86 0.34; Si 0.30 0.80 -2.01; O -0.74 -1.17 2.13; Hf -2.41 -1.08 0.80; Si 0.71 2.12 1.85; O 1.99 0.34 -2.17; O 0.69 2.40 -1.77; Hf 2.64 -0.46 1.49; Si -0.85 -2.82 -1.02; O -0.35 1.35 2.86; O 0.64 -3.25 -0.42; O -0.37 3.17 1.11; N -0.78 0.41 -3.30; Si -1.22 -0.06 3.22; O 2.81 -2.02 -0.84"}, "cell 2": {"from_its_crystal_eV": 1.94, "film's_bonds_changed": {"broken": {"Hf–O": 1}, "made": {"Hf–O": 1}}, "neighbours_Å": "O 2.03, O 2.19, O 2.21, Hf 2.99, Hf 3.06", "guest's_Bader_charge_e": 0.47, "cell's_moment_μB": 4.0, "guest's_Hirshfeld_moment_μB": 3.65, "highest_filled_level": {"over_the_film's_valence_edge_eV": 1.31, "share_on_the_guest": 0.54}, "lowest_empty_level": {"over_the_film's_valence_edge_eV": 2.8, "share_on_the_guest": 0.74}, "atoms_within_3.6_Å_of_the_guest_xyz": "O -0.04 1.27 1.58; O 0.37 1.99 -0.84; O -1.65 0.53 -1.37; Si -0.99 2.03 -1.67; Hf 1.29 -2.47 1.10; O 2.57 1.61 0.23; O 2.73 -1.08 0.84; Hf 2.81 -0.11 -1.19; Si -1.26 1.12 2.65; O -2.54 0.64 1.84; Si -2.16 -0.70 -2.40; Hf 1.13 2.95 0.97; N -0.64 -0.97 -3.24; N -2.07 -2.32 -1.78"}}}, "+1": {"mean_from_its_crystal_eV": {"r²SCAN": 1.48, "r²SCAN+rVV10": 1.33, "PBEsol": 2.01}, "mean_from_the_free_atom_eV": {"r²SCAN": -3.15, "r²SCAN+rVV10": -3.56, "PBEsol": -3.65, "HSE06": -2.44, "DD-PBE0": -2.44}, "r²SCAN_lowest_sites": {"cell 1": {"from_its_crystal_eV": 1.59, "charge_correction_in_that_eV": 0.17, "film's_bonds_changed": "none", "neighbours_Å": "O 2.06, N 2.08, O 2.08, O 2.52", "guest's_Bader_charge_e": 0.94, "cell's_moment_μB": 3.0, "guest's_Hirshfeld_moment_μB": 2.97, "highest_filled_level": {"over_the_film's_valence_edge_eV": 2.37, "share_on_the_guest": 0.84}, "atoms_within_3.6_Å_of_the_guest_xyz": "O 0.25 0.50 1.99; N 1.77 0.16 -1.08; O -0.68 -1.21 -1.55; O -1.75 -1.41 1.15; O -0.48 1.99 -1.80; Hf -0.22 -2.76 -0.34; O -2.61 0.90 -0.59; Si 1.56 1.47 2.19; Si 3.07 0.81 -0.22; N 2.83 0.65 1.45; Hf -1.18 -0.72 2.97; Si -2.06 1.81 -1.83; Hf 1.44 1.70 -2.43; O 1.73 -2.73 -0.80; Hf 1.81 -1.42 -2.47; O 1.48 2.91 1.44"}, "cell 2": {"from_its_crystal_eV": 1.37, "charge_correction_in_that_eV": 0.14, "film's_bonds_changed": {"broken": {"Hf–O": 2}, "made": {"Hf–O": 2}}, "neighbours_Å": "O 1.97, O 2.00, O 2.02, O 2.19", "guest's_Bader_charge_e": 0.94, "cell's_moment_μB": 3.0, "guest's_Hirshfeld_moment_μB": 3.14, "highest_filled_level": {"over_the_film's_valence_edge_eV": 1.2, "share_on_the_guest": 0.62}, "lowest_empty_level": {"over_the_film's_valence_edge_eV": 2.8, "share_on_the_guest": 0.46}, "atoms_within_3.6_Å_of_the_guest_xyz": "O 1.47 -1.31 0.10; O 1.46 1.37 0.08; O -1.18 1.06 1.25; O -0.72 1.75 -1.10; Hf -0.07 2.82 0.71; Hf 0.20 -2.87 0.78; Hf 2.17 -0.71 -2.00; O 0.57 -0.36 3.14; Si -2.08 1.71 -1.95; O -2.84 0.28 -1.74; Si -2.40 0.85 2.29; O 0.88 2.33 2.57"}}}, "+2": {"mean_from_its_crystal_eV": {"r²SCAN": 0.95, "r²SCAN+rVV10": 0.79, "PBEsol": 1.64}, "mean_from_the_free_atom_eV": {"r²SCAN": -3.68, "r²SCAN+rVV10": -4.09, "PBEsol": -4.01, "HSE06": -3.45, "DD-PBE0": -3.52}, "r²SCAN_lowest_sites": {"cell 1": {"from_its_crystal_eV": 0.9, "charge_correction_in_that_eV": 0.41, "film's_bonds_changed": {"broken": {"Si–N": 1, "Si–O": 1}, "made": {"Si–N": 1, "Si–O": 1}}, "neighbours_Å": "N 1.94, O 2.04, O 2.09, N 2.31", "guest's_Bader_charge_e": 1.34, "cell's_moment_μB": 4.0, "guest's_Hirshfeld_moment_μB": 3.55, "highest_filled_level": {"over_the_film's_valence_edge_eV": 0.82, "share_on_the_guest": 0.89}, "lowest_empty_level": {"over_the_film's_valence_edge_eV": 2.55, "share_on_the_guest": 0.77}, "atoms_within_3.6_Å_of_the_guest_xyz": "N 0.11 -1.74 -0.84; O 0.07 1.79 0.97; O 1.54 -0.32 1.38; N -2.16 0.74 -0.37; O -0.32 1.83 -2.06; O 1.04 -0.32 -2.81; Si -1.92 1.37 -1.94; Si 0.99 -1.84 -2.25; O -2.42 -1.86 0.40; Si 1.33 -1.75 2.23; Hf -1.90 2.20 1.30; Hf 1.69 1.70 2.12; Si -3.28 -0.49 0.05; Hf -1.01 -3.23 -0.15; O -0.12 -1.45 3.07; Si 0.52 1.09 -3.24; O -1.81 0.72 2.94"}, "cell 2": {"from_its_crystal_eV": 1.0, "charge_correction_in_that_eV": 0.53, "film's_bonds_changed": {"broken": {"Hf–O": 2}, "made": {"Hf–O": 2}}, "neighbours_Å": "O 1.87, O 1.92, O 2.02, O 2.12", "guest's_Bader_charge_e": 1.39, "cell's_moment_μB": 4.0, "guest's_Hirshfeld_moment_μB": 3.57, "highest_filled_level": {"over_the_film's_valence_edge_eV": -0.15, "share_on_the_guest": 0.8}, "lowest_empty_level": {"over_the_film's_valence_edge_eV": 1.95, "share_on_the_guest": 0.8}, "atoms_within_3.6_Å_of_the_guest_xyz": "O 1.43 0.56 -1.07; O -1.22 0.71 1.30; O 1.20 -1.48 0.67; O -0.91 1.66 -0.95; Hf -0.43 2.71 0.86; Si -2.18 1.55 -1.93; O 0.45 -0.49 3.25; O -2.88 0.10 -1.74; Hf 2.36 -0.89 -2.28; Hf 0.32 -3.29 0.81; O 0.72 2.17 2.56; Si -2.48 0.53 2.32; O 2.69 0.50 2.28; Si 1.37 0.82 3.22"}}}, "+3": {"mean_from_its_crystal_eV": {"r²SCAN": 2.04, "r²SCAN+rVV10": 1.86, "PBEsol": 2.57}, "mean_from_the_free_atom_eV": {"r²SCAN": -2.58, "r²SCAN+rVV10": -3.02, "PBEsol": -3.09, "HSE06": -2.15, "DD-PBE0": -2.21}, "r²SCAN_lowest_sites": {"cell 1": {"from_its_crystal_eV": 2.05, "charge_correction_in_that_eV": 1.01, "film's_bonds_changed": {"broken": {"Hf–O": 4, "Hf–N": 1}, "made": {"Hf–O": 5, "Hf–N": 1}}, "neighbours_Å": "N 1.93, O 1.94, O 1.96, N 2.02", "guest's_Bader_charge_e": 1.71, "cell's_moment_μB": 5.0, "guest's_Hirshfeld_moment_μB": 4.01, "lowest_empty_level": {"over_the_film's_valence_edge_eV": 0.66, "share_on_the_guest": 0.82}, "atoms_within_3.6_Å_of_the_guest_xyz": "N 0.74 1.77 -0.11; O 1.13 -1.30 0.89; O -1.56 -0.17 1.17; N -1.02 -0.07 -1.74; Si -1.31 -1.80 -1.94; O 0.09 -2.60 -1.42; O 1.53 0.89 2.39; Si -0.12 2.91 0.80; O -1.15 2.25 1.91; Hf -3.17 -0.07 -0.38; Hf 2.69 1.56 0.79; Si -0.73 1.30 -2.85; Si -2.16 0.95 2.23; O 2.27 -1.08 -2.12; O -2.74 1.79 -0.93; Hf 1.33 -3.14 0.32; N -2.59 -2.12 -0.89; O 0.96 1.05 -3.16; O 3.05 1.24 -1.20"}, "cell 2": {"from_its_crystal_eV": 2.04, "charge_correction_in_that_eV": 1.2, "film's_bonds_changed": {"broken": {"Hf–O": 3}, "made": {"Hf–O": 2}}, "neighbours_Å": "O 1.82, O 1.82, O 1.83, O 1.94", "guest's_Bader_charge_e": 1.71, "cell's_moment_μB": 5.0, "guest's_Hirshfeld_moment_μB": 3.91, "lowest_empty_level": {"over_the_film's_valence_edge_eV": 0.74, "share_on_the_guest": 0.75}, "atoms_within_3.6_Å_of_the_guest_xyz": "O -0.02 1.25 1.32; O -1.76 -0.47 -0.05; O 0.49 0.94 -1.50; O 1.36 -1.38 -0.15; Si 1.31 -2.27 1.25; N 0.57 -1.39 2.53; Hf 2.11 -0.60 -2.04; O -1.21 2.71 -0.40; Hf -2.54 1.55 0.57; Hf -0.23 0.51 3.12; Hf 1.78 2.60 -0.92; Hf -2.28 -2.30 -0.71; O -2.29 0.34 2.43; O -2.75 1.17 -1.80"}}}}, "doubts": ["Some of these results are doubtful; see the notes after them."], "notes_on_the_results": {"doubts": ["At charge 0, the cells' sites rank quite differently in PBEsol and DD-PBE0 than in r²SCAN, so the mean there is probably too high, and its levels unsure."]}, "run_times": ["the guest's starting places, by geometry alone, 2 runs: 8 to 12 s each on 4 vCPUs (AMD EPYC 9755).", "relaxations with a learned potential, and not DFT, 20 runs (111 atoms): 4 to 27 s each on one shared H100.", "relaxations at each charge, in r²SCAN at the searches' cutoff, in our DFT code, 2 runs (111 atoms): 476 to 566 s each on one H100.", "single points in r²SCAN, then r²SCAN+rVV10, then PBEsol, with the search for lower states, in our DFT code, 12 runs (110 to 111 atoms): 100 to 948 s each on 8 vCPUs (AMD EPYC, AMD EPYC 9755).", "single points in HSE06, then DD-PBE0, with the search for lower states, in our DFT code, 2 runs (110 atoms): 17 to 23 s each on one H200.", "single points in HSE06, then DD-PBE0, with the search for lower states, in our DFT code, 10 runs (111 atoms): 32 to 62 s each on one H100.", "relaxations of the film with the guest taken out, in r²SCAN at the searches' cutoff, in our DFT code, 2 runs (110 atoms): 912 to 942 s each on 4 vCPUs (AMD EPYC 9755).", "single points in r²SCAN, with the search for lower states, in our DFT code, 2 runs (110 atoms): 94 to 207 s each on 8 vCPUs (AMD EPYC 9755).", "the free atom in r²SCAN, in our DFT code (1 atoms): 56 s on 8 vCPUs (AMD EPYC).", "the free atom in r²SCAN+rVV10, in our DFT code (1 atoms): 90 s on 8 vCPUs (AMD EPYC).", "the free atom in PBEsol, in our DFT code (1 atoms): 75 s on 8 vCPUs (AMD EPYC).", "the free atom in HSE06, in our DFT code (1 atoms): 60 s on 8 vCPUs (AMD EPYC).", "the free atom in DD-PBE0, in our DFT code (1 atoms): 110 s on 8 vCPUs (AMD EPYC 9755).", "the guest's own crystal, relaxed in r²SCAN, in our DFT code (1 atoms): 8 s on 8 vCPUs (AMD EPYC).", "the guest's own crystal, relaxed in r²SCAN+rVV10, in our DFT code (1 atoms): 10 s on 8 vCPUs (AMD EPYC).", "the guest's own crystal, relaxed in PBEsol, in our DFT code (1 atoms): 7 s on 8 vCPUs (AMD EPYC)."]}